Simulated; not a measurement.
{"formula": "Cu2MgMn4(PO4)6", "space_group": "P1", "property": "magnetic ground state among collinear orders", "method": {"name": "r²SCAN+U (U = 1.7 eV on Mn)", "program": "dft", "known_error": "On oxides and halides with a U in our tests, it told rightly whether a magnet has a net moment or is an antiferromagnet in 158 of 184, missed measured ordered moments by 0.3 μB on average, and gave an order to 10 of 11 that really have none. Its competing phases and elements may have used any of our builds. Put on one zero, their energies agreed within 0.13 meV per atom in nine of ten, but about one magnetic run in fifty ended in another state."}, "notes": ["The moments are spins alone, and a site's is that within a sphere whose radius is about 0.4 of its atom's shortest bond.", "A label such as Cu1 counts that element's sites, in the structure's order.", "r²SCAN binds monovalent Cu in oxides too weakly against divalent Cu and the metal, by about 0.1 eV for each Cu atom in our test against measurement. So it makes Cu₂O unstable against CuO and Cu, though the real one is stable."], "caution": "Some of these results are doubtful; see the notes after them.", "structure": {"cell": {"a": 8.131, "b": 8.13, "c": 8.66, "alpha": 112.26, "beta": 97.91, "gamma": 116.61}, "sites": [["Cu", "1a", 0.0017, -0.0049, 0.0039], ["Cu", "1a", 0.4923, 0.9973, 0.5113], ["Mg", "1a", 0.605, 0.8876, 0.1121], ["Mn", "1a", 0.1063, 0.6637, 0.8303], ["Mn", "1a", 0.3566, 0.2887, 0.6784], ["Mn", "1a", 0.6302, 0.694, 0.344], ["Mn", "1a", 0.8847, 0.3354, 0.1976], ["P", "1a", 0.0695, 0.787, 0.5405], ["P", "1a", 0.2213, 0.4399, 0.0264], ["P", "1a", 0.453, 0.1967, 0.2525], ["P", "1a", 0.53, 0.7657, 0.7527], ["P", "1a", 0.7565, 0.5493, 0.9849], ["P", "1a", 0.9214, 0.2021, 0.4798], ["O", "1a", 0.0746, 0.8156, 0.7275], ["O", "1a", 0.0805, 0.2958, 0.089], ["O", "1a", 0.0771, 0.5986, 0.4252], ["O", "1a", 0.0961, 0.2022, 0.5617], ["O", "1a", 0.1062, 0.5046, -0.0639], ["O", "1a", 0.2503, 0.0313, 0.1006], ["O", "1a", 0.2642, 0.9855, 0.5725], ["O", "1a", 0.2932, 0.3216, 0.9082], ["O", "1a", 0.3836, 0.7666, 0.8521], ["O", "1a", 0.3962, 0.6553, 0.196], ["O", "1a", 0.4614, 0.1674, 0.4177], ["O", "1a", 0.4927, 0.5446, 0.6686], ["O", "1a", 0.5031, 0.4192, 0.3026], ["O", "1a", 0.5261, 0.8304, 0.6092], ["O", "1a", 0.5961, 0.3434, 0.8106], ["O", "1a", 0.6054, 0.159, 0.179], ["O", "1a", 0.6856, 0.6822, 0.0952], ["O", "1a", 0.7302, 0.9284, 0.9188], ["O", "1a", 0.7144, 0.9928, 0.425], ["O", "1a", 0.8481, 0.4882, 0.1002], ["O", "1a", 0.8894, 0.7824, 0.4567], ["O", "1a", 0.9094, 0.6943, 0.9309], ["O", "1a", 0.9147, 0.1676, 0.2872], ["O", "1a", 0.9092, 0.3848, 0.5927]], "relaxed_in": "r²SCAN+U (U = 1.7 eV on Mn)", "starting_structure": "a calculated one from the Materials Project"}, "values": {"magnetic_order": "ferrimagnetic", "kind_of_order_is_decided_in_this_method": true, "net_moment_μB_per_formula_unit": 14.0, "magnetisation_T": 0.37, "site_moments_μB": {"Cu1": -0.71, "Cu2": -0.71, "Mn1": 3.26, "Mn2": 3.3, "Mn3": 3.27, "Mn4": 3.26, "O2": -0.04, "O3": 0.04, "O6": -0.04, "O7": -0.06, "O8": 0.04, "O11": -0.04, "O17": 0.03, "O18": -0.04, "O19": -0.06, "O22": -0.05, "O24": 0.03}, "list_of_orders": [{"order": "the ground state's order (spins opposed in all of the Cu2–Mn2 pairs at 3.01 Å, all of the Cu2–Mn3 pairs at 3.11 Å and none of the Mn3–Mn4 pairs at 4.20 Å)", "energy_meV_per_magnetic_atom": -7.3}, {"order": "spins opposed in all of the Cu2–Mn2 pairs at 3.01 Å, all of the Cu2–Mn3 pairs at 3.11 Å, all of the Mn3–Mn4 pairs at 4.20 Å and all of the Mn1–Mn2 pairs at 4.28 Å", "energy_meV_per_magnetic_atom": -6.4}, {"order": "spins opposed in all of the Cu2–Mn2 pairs at 3.01 Å, all of the Cu2–Mn3 pairs at 3.11 Å, all of the Mn3–Mn4 pairs at 4.20 Å and none of the Mn1–Mn2 pairs at 4.28 Å", "energy_meV_per_magnetic_atom": -4.2}, {"order": "parallel spins", "energy_meV_per_magnetic_atom": 0}]}, "ground_state": {"method": "r²SCAN+U", "program": "dft", "energy_above_hull_meV_per_atom": 61}, "notes_on_the_results": {"notes": ["By their coarse meshes of k-points, the list's energies can be several meV off.", "The crystal's relaxation moved far from the starting structure.", "Spins are opposed in all of the Cu2–Mn2 pairs at 3.02 Å and in all of the Cu1–Mn1 pairs at 3.09 Å.", "This is the lowest state found from 66 collinear starts. The list's distances and energies, per Cu or Mn atom, are from rougher runs with fewer k-points, on the structure relaxed from parallel spins. With the two compared states relaxed and with the full k-points, this state lies 7.8 meV per Cu or Mn atom below parallel spins. The list leaves out further states, from −4.0 up.", "The electrons with a U may settle in several states, and this is the lowest that a search found in this cell.", "The crystal has moments on Cu, which has no U, and in our tests on such compounds the gap in r²SCAN+U was typically a third of HSE06's."]}}